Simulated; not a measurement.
{"formula": "C15H15NO", "space_group": "P2_1", "property": "relaxed structure and formation energy", "method": {"name": "r²SCAN+rVV10", "program": "dft", "known_error": "On molecular and organic crystals with hydrogen in our tests, none with a Hubbard U, it put 14 formation energies 0.1 eV per atom below their measured enthalpies, and made volumes 5% too small, on average. Its competing phases and elements may have used any of our builds. Put on one zero, their energies agreed within 0.13 meV per atom in nine of ten, but about one magnetic run in fifty ended in another state."}, "notes": ["A learned potential took the relaxation's first steps, and DFT finished it. No distortion of lower symmetry was looked for, except any that an order of spins or orbitals brings, so the crystal may be unstable against one.", "The hull is built from a list of measured and predicted phases of these elements, in the same method. Most of those were relaxed by a learned potential and then loosely by DFT, which in a few left the potential's cell as it was.", "The formation energy leaves out zero-point energy, which matters with so much hydrogen, and in our tests those of compounds rich in N–H bonds lay 0.06 to 0.19 eV per atom below their measured enthalpies.", "The cohesive energy is relative to free atoms, and not to free molecules.", "An organic compound can lie far above the hull and still keep, since its bonds change only over high barriers.", "The groups are judged by their atoms' distances, and leave out bonds to metals.", "A label such as C1 counts that element's sites, in the structure's order.", "The formation energy is relative to graphite, H₂ molecules, O₂ molecules and N₂ molecules.", "Our list of phases has no other structure of this formula, so none was compared.", "In a crystal of molecules, the gap in r²SCAN+rVV10 was typically 35 to 45% narrower than by G₀W₀ in our tests."], "values": {"formation_energy_eV_per_atom": -0.053, "energy_above_hull_meV_per_atom": 196, "cohesive_energy_eV_per_atom": 5.0, "band_gap_eV": 4.49, "gap_is_direct": false, "least_direct_gap_eV": 4.57, "density_g_per_cm3": 1.29, "volume_Å3_per_atom": 9.09, "magnetic_order": "none", "covalent_groups_of_non_metals_per_formula_unit": {"C15H15NO": 1}, "dimensions_of_bonding": 0, "is_polar": true, "nearest_neighbours_Å": {"H–O": 1.0, "H–N": 1.02, "C–H": 1.08, "C–C": 1.39, "C–O": 1.41}, "neighbours": {"C1": "1 H at 1.09 Å, 1 N at 1.46 Å and 2 C at 1.47 and 1.52 Å", "C2, C3, C6, C8, C9, C11, C12, C13, C14 and C15": "1 H at 1.08 to 1.09 Å and 2 C at 1.39 to 1.40 Å (C–C–C 119 to 121°)", "C4": "1 O at 1.41 Å and 3 C (1 at 1.52 and 2 at 1.53 Å)", "C5 and C10": "3 C at 1.39 to 1.53 Å", "C7": "2 H at 1.08 Å (116° apart), 1 C at 1.47 Å and 1 N at 1.48 Å (C–C–N 60°)", "H1, H2, H3, H6, H7, H8, H9, H10, H11, H12, H13, H14 and H15": "1 C at 1.08 to 1.09 Å", "H4": "1 O at 1.00 Å, facing 1 N at 1.69 Å (O–H···N 161°)", "H5": "1 N at 1.02 Å, with 1 O to the side at 2.29 Å (N–H···O 107°)", "O": "1 H at 1.00 Å and 1 C at 1.41 Å", "N": "1 H at 1.02 Å and 2 C at 1.46 and 1.48 Å (C–N–C 60°)"}, "lowest_mixture_of_other_formulas": [{"formula": "CH4", "space_group": "I-43m", "share_of_atoms": 0.391, "formation_energy_eV_per_atom": -0.258, "structure_is_from": "the Materials Project"}, {"formula": "C", "share_of_atoms": 0.391}, {"formula": "NH3·H2O", "space_group": "Pbca", "share_of_atoms": 0.219, "formation_energy_eV_per_atom": -0.675}], "energy_above_that_mixture_meV_per_atom": 196}, "structure": {"cell": {"a": 7.152, "b": 10.04, "c": 8.506, "beta": 107.68}, "sites": [["C", "2a", 0.0219, 0, 0.1265], ["C", "2a", 0.0367, 0.237, 0.6457], ["C", "2a", 0.0569, 0.211, 0.491], ["C", "2a", 0.1103, 0.3781, 0.906], ["C", "2a", 0.139, 0.3419, 0.7406], ["C", "2a", 0.1751, 0.2911, 0.4273], ["C", "2a", 0.2365, 0.9857, 0.1896], ["C", "2a", 0.2617, 0.4199, 0.6781], ["C", "2a", 0.2785, 0.3958, 0.5222], ["C", "2a", 0.3075, 0.4056, 0.0362], ["C", "2a", 0.334, 0.9386, 0.7153], ["C", "2a", 0.3506, 0.5247, 0.124], ["C", "2a", 0.3757, 0.8199, 0.8039], ["C", "2a", 0.4474, 0.3038, 0.0724], ["C", "2a", 0.4706, 0.0413, 0.753], ["H", "2a", 0.0206, 0.6268, 0.5787], ["H", "2a", 0.0579, 0.6748, 0.3068], ["H", "2a", 0.0435, 0.5882, 0.8382], ["H", "2a", 0.0811, 0.1915, 0.9747], ["H", "2a", 0.1352, 0.9515, 0.9402], ["H", "2a", 0.187, 0.2734, 0.3048], ["H", "2a", 0.1954, 0.9507, 0.6189], ["H", "2a", 0.246, 0.6062, 0.098], ["H", "2a", 0.2962, 0.8857, 0.2054], ["H", "2a", 0.2685, 0.7401, 0.7769], ["H", "2a", 0.3227, 0.0616, 0.2705], ["H", "2a", 0.3456, 0.4999, 0.7531], ["H", "2a", 0.3731, 0.4576, 0.4744], ["H", "2a", 0.4167, 0.2111, 0.0035], ["H", "2a", 0.4385, 0.1349, 0.6863], ["O", "2a", 0.0092, 0.2782, 0.9643], ["N", "2a", 0.1413, 0.0295, 0.018]], "relaxed_in": "r²SCAN+rVV10", "before_relaxation": {"source": "a measured one from the Crystallography Open Database", "space_group": "P2_1", "cell": {"a": 7.298, "b": 10.2, "c": 8.626, "beta": 107.65}, "sites": [["C", "2a", 0.0179, 0, 0.1258], ["C", "2a", 0.0389, 0.2431, 0.6475], ["C", "2a", 0.0595, 0.2176, 0.4951], ["C", "2a", 0.1118, 0.3797, 0.9064], ["C", "2a", 0.1413, 0.3447, 0.7428], ["C", "2a", 0.1785, 0.2943, 0.4347], ["C", "2a", 0.2285, 0.9859, 0.1871], ["C", "2a", 0.2648, 0.4204, 0.683], ["C", "2a", 0.2821, 0.3957, 0.529], ["C", "2a", 0.3052, 0.4064, 0.036], ["C", "2a", 0.3426, 0.9388, 0.72], ["C", "2a", 0.3487, 0.524, 0.1217], ["C", "2a", 0.385, 0.8213, 0.8058], ["C", "2a", 0.441, 0.3056, 0.0725], ["C", "2a", 0.4753, 0.0401, 0.7574], ["H", "2a", 0.0088, 0.6467, 0.5681], ["H", "2a", 0.0455, 0.691, 0.3135], ["H", "2a", 0.049, 0.5772, 0.8432], ["H", "2a", 0.071, 0.2092, 0.969], ["H", "2a", 0.13, 0.9612, 0.951], ["H", "2a", 0.1894, 0.2778, 0.3295], ["H", "2a", 0.2237, 0.9493, 0.6367], ["H", "2a", 0.2581, 0.5937, 0.0976], ["H", "2a", 0.278, 0.8962, 0.196], ["H", "2a", 0.2945, 0.7515, 0.781], ["H", "2a", 0.305, 0.055, 0.259], ["H", "2a", 0.3373, 0.489, 0.7477], ["H", "2a", 0.3648, 0.4484, 0.4886], ["H", "2a", 0.4143, 0.2255, 0.0136], ["H", "2a", 0.4465, 0.1209, 0.7004], ["O", "2a", 0.0105, 0.2805, 0.9622], ["N", "2a", 0.1351, 0.0306, 0.0178]]}}, "measured": ["Measured at 150 K: a = 7.298 Å, b = 10.200 Å, c = 8.626 Å and β = 107.65° (Journal of the Chemical Society, Perkin Transactions 1, 2002; COD 7204534). The relaxed volume is 4.9% smaller. In the measured cell, the relaxed fractional coordinates put every atom but H within 0.07 Å of its measured place, and every H within 0.22 Å. A measured place of H is often rough, above all where it was found with X-rays, which hardly see H and put it too near the atom that it is bonded to."], "notes_on_the_results": {"notes": ["The strongest bonds, judged by their lengths, form separate C₁₅H₁₅ON groups, and the shortest contact between those is H–N at 1.69 Å. Between atoms other than H it is O–N at 2.66 Å.", "No moments survive from a start with parallel spins.", "The band gap is indirect, from the zone-boundary point k = (0, 0, 0.5) to the zone-boundary point k = (0.5, 0, −0.5). The least direct gap lies at Γ. Here k is in the reciprocal axes of the conventional cell."]}, "run_times": {"relaxation_and_ground_state": ["The learned potential PET-MAD, first guess at the structure, which DFT may not use (64 atoms): 66 s on 4 vCPUs (AMD EPYC).", "r²SCAN+rVV10 single point (64 atoms, 20 k-points, spin-polarised): 16 s on 16 vCPUs (AMD EPYC).", "r²SCAN+rVV10 relaxation, 2 runs (64 atoms): 22 s (72 k-points, 2 steps) and 27 s (20 k-points, 12 steps) on 16 vCPUs (AMD EPYC).", "r²SCAN+rVV10 single point with band energies, 2 runs (64 atoms, 20 k-points): 31 s (bands at 62 k-points) and 33 s (bands at 69 k-points) on 16 vCPUs (AMD EPYC).", "Together these used 39 vCPU-minutes."]}}